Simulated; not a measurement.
{"title": "Be dissolved in TiAl₃", "series": ["Be in intermetallic compounds, on a host atom's site", "Guests in TiAl₃, on the Al site", "Guests in TiAl₃, on the Ti site"], "method": "Plane-wave PAW DFT in our DFT code, in a neutral periodic cell of the ideal crystal, of fixed size, at 0 K, with no zero-point energy or spin–orbit coupling. The learned potential PET-MAD-S 1.6 proposed starting structures, and gives none of the values. r²SCAN relaxed them with quicker settings: a 2×2×2 k-mesh, a smearing of 0.2 eV, coarser grids, larger cores for a host's late metals, and plane waves that fade out around 390 eV. r²SCAN's energies are single points at those structures, on a 6×6×5 mesh (interpolated from a coarser one) with that cutoff at 390 eV and a search for lower electronic and magnetic states, and are extrapolated from a smearing of 0.1 eV to none. PBEsol, RPBE and optB86b-vdW gave single points on the coarse mesh, with spin only where r²SCAN has moments and with those structures stretched to each one's own lattice, and take r²SCAN's correction for the mesh.", "definitions": "A solution energy is that of putting one guest atom in the crystal, and is positive where that costs energy. The guest comes from hexagonal close-packed Be. A removed host atom goes to a reservoir at either of two limits. Each is where the host meets that pure element (hexagonal close-packed Ti; face-centred cubic Al) or, if that comes first, where the other element's vacancies cost nothing. Each method has its own limits, which are named as in r²SCAN. These are outer bounds, which ignore antisites, the host's other compounds and any that the guest would form. A relaxation volume is by how much the defect would swell the crystal at a fixed shape (which the bulk modulus also assumes), from the cell's pressure. The strain energy is roughly what that swelling would take off the solution energy, and hasn't been taken off. A route's highest saddle includes the making of any vacancy, and so is its activation energy in equilibrium, along its easiest direction. Routes and sites that aren't listed aren't compared, and may be lower.", "known_errors": "These solution energies haven't been checked against measurements. In compounds, activation energies were on average 51% off the measured ones, and 9 of 10 were too high. That misses our mark for the values. In tests, a final mesh 1.6 times as dense moved 9 solution energies by 0.03 eV on average (0.9% of their size, and 0.06 eV at most). Cells of twice the size moved 15 solution energies by 0.05 eV on average (1.4% of their size, and 0.19 eV at most). VASP in our DFT code's place moved 9 solution energies by 0.01 eV on average (0.3% of their size, and 0.03 eV at most).", "doubts": ["Some of these results are doubtful; see the notes after them."], "host": {"name": "TiAl₃", "structure": "TiAl₃ type", "space_group": "I4/mmm (139)", "r²SCAN lattice constants, Å": [3.825, 3.825, 8.56], "r²SCAN bulk modulus, GPa": 115, "supercell": "108 sites, at least 11.48 Å from their images", "formation energy, eV per atom": {"r²SCAN": -0.44, "PBEsol": -0.4, "RPBE": -0.39, "optB86b-vdW": -0.4}, "r²SCAN mean Bader charges, e": {"Ti": 0.9, "Al": -0.3}, "r²SCAN chemical potentials, in eV from the pure elements'": {"Ti-rich": {"Ti": 0.0, "Al": -0.58}, "Al-rich": {"Ti": -1.74, "Al": 0.0}}}, "sites": {"on the Ti site": {"solution energy, eV": {"against pure Ti": {"r²SCAN": 3.14, "PBEsol": 2.97, "RPBE": 2.88, "optB86b-vdW": 2.94}, "Ti-rich": {"r²SCAN": 3.14, "PBEsol": 2.97, "RPBE": 2.88, "optB86b-vdW": 2.94}, "Al-rich": {"r²SCAN": 1.4, "PBEsol": 1.35, "RPBE": 1.33, "optB86b-vdW": 1.33}}, "agreement": "r²SCAN, PBEsol, RPBE and optB86b-vdW put its value against pure Ti from 2.88 to 3.14 eV, a spread of 8% of r²SCAN's value.", "in r²SCAN": {"guest's nearest atoms' distances, Å": {"Al": [2.65, 2.66, 2.68, 2.68, 2.87, 2.88, 2.88, 2.88, 2.89, 2.89, 2.9, 2.9]}, "guest's Bader charge, e": 0.43, "guest's Bader volume, Å³": 9.7, "guest's moment, μB": 0.0, "relaxation volume, Å³": -3.2, "those distances in the perfect crystal, Å": {"Al": [2.71, 2.71, 2.71, 2.71, 2.87, 2.87, 2.87, 2.87, 2.87, 2.87, 2.87, 2.87]}, "guest's distance from the site, Å": 0.02, "largest move of a host atom, Å": 0.04, "strain energy of the fixed cell, eV": 0.0, "atoms around the guest (x y z from it, Å)": "Al -1.88 -1.87 0.00; Al 1.90 -1.87 0.00; Al -1.88 1.91 0.00; Al 1.89 1.90 0.00; Al 0.01 -1.92 2.13; Al 0.01 -1.92 -2.14; Al -1.94 0.02 2.13; Al -1.94 0.02 -2.14; Al 1.95 0.02 2.13; Al 1.95 0.02 -2.14; Al 0.01 1.97 2.13; Al 0.01 1.97 -2.14"}}, "on the Al site": {"solution energy, eV": {"against pure Al": {"r²SCAN": 1.0, "PBEsol": 0.95, "RPBE": 0.92, "optB86b-vdW": 0.95}, "Ti-rich": {"r²SCAN": 0.42, "PBEsol": 0.41, "RPBE": 0.4, "optB86b-vdW": 0.41}, "Al-rich": {"r²SCAN": 1.0, "PBEsol": 0.95, "RPBE": 0.92, "optB86b-vdW": 0.95}}, "agreement": "r²SCAN, PBEsol, RPBE and optB86b-vdW put its value against pure Al from 0.92 to 1.00 eV, a spread of 8% of r²SCAN's value.", "in r²SCAN": {"guest's nearest atoms' distances, Å": {"Al": [2.62, 2.62, 2.62, 2.62, 2.8, 2.8, 2.8, 2.81], "Ti": [2.87, 2.87, 2.87, 2.87]}, "guest's Bader charge, e": 0.14, "guest's Bader volume, Å³": 10.1, "guest's moment, μB": 0.0, "relaxation volume, Å³": -5.3, "those distances in the perfect crystal, Å": {"Al": [2.71, 2.71, 2.71, 2.71, 2.87, 2.87, 2.87, 2.87], "Ti": [2.87, 2.87, 2.87, 2.87]}, "guest's distance from the site, Å": 0.0, "largest move of a host atom, Å": 0.09, "strain energy of the fixed cell, eV": 0.01, "atoms around the guest (x y z from it, Å)": "Al 1.85 -1.85 0.00; Al 1.85 1.85 0.00; Al -1.85 1.85 0.00; Al -1.85 -1.85 0.00; Al 1.88 0.00 -2.08; Al 0.00 -1.88 2.08; Al -1.88 0.00 -2.08; Al 0.00 1.88 2.08; Ti 0.00 -1.91 -2.14; Ti 0.00 1.91 -2.14; Ti 1.91 0.00 2.14; Ti -1.92 0.00 2.14", "each Wyckoff site's energy over the lowest, with the quicker settings, eV": [["2b", 0.09], ["4d", 0.0]]}}}, "compared": {"Ti-rich": {"lowest of these sites": {"r²SCAN": "Al site", "PBEsol": "Al site", "RPBE": "Al site", "optB86b-vdW": "Al site"}, "each route's highest saddle over the guest on its lowest site, eV": {"by Al vacancies": {"r²SCAN": 3.11, "PBEsol": 3.05, "RPBE": 2.78, "optB86b-vdW": 2.87}}}, "Al-rich": {"lowest of these sites": {"r²SCAN": "Al site", "PBEsol": "Al site", "RPBE": "Al site", "optB86b-vdW": "Al site"}, "each route's highest saddle over the guest on its lowest site, eV": {"by Al vacancies": {"r²SCAN": 3.69, "PBEsol": 3.59, "RPBE": 3.29, "optB86b-vdW": 3.4}}}}, "notes_on_the_results": {"doubts": ["The route by Al vacancies has doubts, which its own record lists."]}, "run_times": ["r²SCAN relaxation of the perfect supercell, in our DFT code (108 atoms): 36 s on 16 vCPUs (AMD EPYC).", "r²SCAN single points at the full cutoff, on the fine mesh with a search for lower electronic states, and on the coarse mesh, in our DFT code (108 atoms): 503 s on 16 vCPUs (AMD EPYC).", "single points in PBEsol, RPBE, optB86b-vdW, in our DFT code (108 atoms): 72 s on 8 vCPUs (AMD EPYC).", "relaxations of a reference crystal or molecule in each functional, in our DFT code, 8 runs (1 to 4 atoms): 5 to 43 s each on 8 vCPUs (AMD EPYC, Intel Xeon).", "a search for single sites' forms with the learned potential PET-MAD-S 1.6, which only proposes structures, 2 runs (108 atoms): 118 to 174 s each on 4 vCPUs (AMD EPYC).", "r²SCAN relaxations of one site, in our DFT code, 2 runs (108 atoms): 33 to 61 s each on 8 vCPUs (AMD EPYC).", "r²SCAN single points at the full cutoff, on the fine mesh with a search for lower electronic states, and on the coarse mesh, in our DFT code, 2 runs (108 atoms): 27 to 32 s each on one H100.", "single points in PBEsol, RPBE, optB86b-vdW, in our DFT code, 2 runs (108 atoms): 13 to 14 s each on one H100."]}